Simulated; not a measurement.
{"formula": "ErAgP2Se6", "space_group": "P-31c", "property": "electric field gradients and quadrupole couplings", "method": {"name": "r²SCAN+rVV10", "program": "our DFT code", "known_error": "In our tests on 74 crystals, 83 quadrupole couplings of various elements lay typically 10% from the measured ones, and within 25% four times in five, though small ones can be far off."}, "notes": ["The gradients are for atoms at rest. Vzz is the tensor's principal value of largest size.", "The remaining notes are on the crystal's structure and ground state.", "Er is calculated as trivalent, with its 4f electrons held in the core, so their moment and levels are left out. Its PAW file is pslibrary's, regenerated with an added f projector that was set by agreement with VASP.", "r²SCAN+rVV10 puts Cu's and Ag's filled d levels too high, so such a compound's gap is typically 0.6 to 1.1 eV too narrow, and can close."], "values": {"sites": {"Ag": {"Vzz_1e21_V_per_m2": -1.6, "asymmetry": 0.0, "Vzz_axis": "along c"}, "Er": {"Vzz_1e21_V_per_m2": null}, "P": {"Vzz_1e21_V_per_m2": -0.027, "asymmetry": 0.0}, "Se": {"Vzz_1e21_V_per_m2": 44.5, "asymmetry": 0.13}}}, "structure": {"cell": {"a": 6.567, "c": 13.478}, "sites": [["Ag", "2c", "1/3", "2/3", 0.25], ["Er", "2a", 0, 0, 0.25], ["P", "4f", "1/3", "2/3", 0.6663], ["Se", "12i", 0.0199, 0.3438, 0.6175]], "relaxed_in": "r²SCAN+rVV10", "starting_structure": "a calculated one from the Materials Project"}, "ground_state": {"method": "r²SCAN+rVV10", "program": "our DFT code", "energy_above_hull_meV_per_atom": 0, "magnetic_order_without_4f_moments": "none"}, "notes_on_the_results": {"notes": ["In 10²¹ V/m², Vzz comes out as −6.33 (asymmetry 0.00) at Er. That isn't given as a value, since the 4f electrons are frozen as a round shell, which leaves out their own gradient.", "By Löwdin's projections, Ag's d orbitals hold 9.91 electrons, and dxy + dx²−y² − (dxz + dyz)/2 − dz² is 0.00, with z along the axis of Vzz. These counts move charge from anions to cations, so they compare only between sites with like neighbours, and to about 0.03 electron. A positive imbalance makes Vzz more positive, but uneven p orbitals, which aren't counted, often outweigh it."]}, "run_times": {"this_property": ["Our DFT code, r²SCAN+rVV10 single point with electric field gradients (20 atoms, 108 k-points): 17 s on 16 vCPUs (AMD EPYC).", "Our DFT code, r²SCAN+rVV10 single point (20 atoms, 108 k-points): 24 s on 16 vCPUs (AMD EPYC).", "Together these used 11 vCPU-minutes."]}}